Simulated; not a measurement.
{"formula": "ZrSiO4", "space_group": "I4_1/amd", "property": "surface energy and band edges", "of": {"face": "(1 0 0)", "termination": "O, with ZrSiO2 at 1.22 Å beneath it as cut"}, "method": {"name": "r²SCAN on a slab, with HSE06 for the band edges that are marked so", "program": "dft", "known_error": "In our tests on ten faces, ionisation energies were on average 0.4 eV off in HSE06 and 0.8 in r²SCAN, and up to 1.1 and 1.7 too low (MgO), and seven faces' affinities 0.3 and 0.4 eV off on average, and up to 0.9 and 1.2; the surface energy is untested."}, "notes": ["The band edges are the crystal's own, and leave out the face's states in the gap.", "The cut breaks 10.1 Zr–O (2.14 Å) bonds per nm², for the two new faces together.", "The slab is bare and stoichiometric. A learned potential (PET-OMat) chose its cut and starting positions, from which r²SCAN relaxed it, with its middle held. A reconstruction may have been missed.", "The remaining notes are on the crystal's structure and ground state.", "The gap in r²SCAN is typically 20 to 30% too narrow, by our tests."], "values": {"surface_energy_J_per_m2": 1.08, "ionisation_energy_eV": 8.15, "electron_affinity_eV": 2.91, "ionisation_energy_hse06_eV": 8.97, "electron_affinity_hse06_eV": 2.52, "gap_at_face_eV": 4.7, "filled_surface_states_above_valence_top_eV": 0.42, "empty_surface_states_below_conduction_bottom_eV": 0.12, "tensile_surface_stress_averaged_over_directions_N_per_m": 2.6, "outer_atoms_move_out_from_slab_middle_A": {"O": -0.06}}, "structure": {"origin_choice": 2, "cell": {"a": 6.624, "c": 5.988}, "sites": [["Zr", "4a", 0, 0.75, 0.125], ["Si", "4b", 0, 0.25, 0.375], ["O", "16h", 0, 0.066, 0.1959]], "relaxed_in": "r²SCAN", "starting_structure": "a measured one from the Crystallography Open Database", "slab": {"atoms": 72, "thickness_A": 19.9, "surface_cell": {"a": 5.99, "b": 6.62, "gamma": 90.0}}}, "ground_state": {"method": "r²SCAN", "program": "dft", "energy_above_hull_meV_per_atom": 0, "magnetic_order": "none"}, "run_times": {"this_property": ["The learned potential PET-OMat, first guess at the structure, which DFT may not use (12 atoms): 30 s on 4 vCPUs (Intel Xeon).", "The learned potential PET-OMat, screening and relaxations of candidate slabs, 3 runs (at most 128 atoms): from 79 s (1 face) to 6.4 min (13 faces) on 16 vCPUs, summing to 9.2 min.", "r²SCAN relaxation in a fixed cell, 6 runs (9 k-points, cell with vacuum): from 21 s (60 atoms, 2 steps) to 69 s (60 atoms, 5 steps) on 16 vCPUs, summing to 3.9 min.", "r²SCAN single point, 4 runs (16 k-points, cell with vacuum): from 15 s (48 atoms) to 31 s (60 atoms) on 16 vCPUs (AMD EPYC), summing to 1.8 min.", "r²SCAN single point, 8 runs: from 6 s (12 atoms, 96 k-points) to 45 s (36 atoms, 16 k-points, cell with vacuum) on 4 vCPUs, summing to 3.2 min.", "r²SCAN single point with band energies, 3 runs (16 k-points, cell with vacuum): from 59 s (60 atoms, bands at 24 k-points) to 76 s (72 atoms, bands at 22 k-points) on 16 vCPUs (AMD EPYC), summing to 3.5 min.", "r²SCAN single point with band energies, 2 runs (12 atoms, bands at 1 k-point): 4 s (45 k-points) and 4 s (4×4×4 k-mesh) on 4 vCPUs (AMD EPYC).", "HSE06 single point with band energies (12 atoms, 45 k-points, bands at 3 k-points): 92 s on 16 vCPUs (Intel Xeon).", "HSE06 single point, 3 runs (cell with vacuum): from 76 s to 3.1 min (both of those: 36 atoms, 9 k-points) on 16 vCPUs (AMD EPYC), summing to 7.1 min.", "Together these used 7.4 vCPU-hours.", "These runs were for 3 cuts of its faces together."]}}